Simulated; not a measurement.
{"formula": "Na3VOS3", "space_group": "Cmc2_1", "property": "lattice thermal conductivity", "of": {"temperature_K": 300}, "method": {"name": "the phonons' Boltzmann equation with three-phonon, four-phonon and isotope scattering, and wave-like tunnelling between branches, on forces from r²SCAN", "program": "The DFT code, and phono3py 4.13, with our own scripts for the force constants, the four-phonon rates and the isotopes' scattering", "known_error": "In our test of r²SCAN near 300 K on 7 crystals with such strongly damped phonons, it was typically a factor of 1.4 from the measured value, and mostly too low. Our first tests had four-phonon rates from the quartic constants alone. With this record's method, on r²SCAN's or r²SCAN+rVV10's forces from the DFT code, 68 crystals' conductivities near 300 K lay a median of 12% above their measured values, and missed them by a factor of 1.3 on average. Most of those have no molecular ion."}, "notes": ["The conductivity is a mean over directions, for the perfect lattice as it is at 0 K, whether or not that survives to this temperature.", "The force constants were fitted to the forces in 86 randomly displaced supercells, with Born charges found by perturbation theory with r²SCAN.", "The strongest bonds set the cubic forces' share, which says little of a loosely held atom.", "The carriers' medians are weighted by the heat that each mode carries, and that of the free path needn't be the product of the other two. These medians follow whichever modes still carry the heat, so more scattering can raise them.", "Branches are counted from the lowest at each wavevector.", "The phonons' mesh has 450 wavevectors, and a listed mode's share of the heat is that of all its equivalent wavevectors together. The modes nearest Γ also stand for the longer waves that the mesh misses, so their shares, and those of the lowest frequencies, depend on the mesh.", "Tunnelling between branches is in the conductivity, and is left out of the shares of the heat and of the medians.", "An element's sites are numbered in the order in which the structure lists them.", "Wavevectors q are in the reciprocal axes of the conventional cell. After ≡ comes the shortest equivalent one.", "The remaining notes are on the crystal's structure and ground state.", "In our tests on thirteen oxides of pentavalent V, the gap in r²SCAN was from 13% narrower than the measured one to 30% wider, and more often wider."], "caution": "Some of these results are doubtful; see the notes after them.", "structure": {"cell": {"a": 9.652, "b": 11.871, "c": 5.87}, "sites": [["Na", "4a", 0, 0.1186, 0], ["Na", "8b", 0.2065, 0.3794, 0.02], ["V", "4a", 0, 0.2965, 0.419], ["O", "4a", 0, 0.3014, 0.1374], ["S", "4a", 0, 0.1187, 0.5158], ["S", "8b", 0.1895, 0.376, 0.5344]], "relaxed_in": "r²SCAN", "starting_structure": "a measured one from the Crystallography Open Database"}, "values": {"conductivity_W_per_m_K": 1.5, "conductivity_by_axis_W_per_m_K": {"a": 1.4, "b": 1.3, "c": 1.8}, "isotopically_pure_conductivity_W_per_m_K": 1.5, "conductivity_in_100_nm_grains_W_per_m_K": 1.1, "conductivity_by_axis_within_one_100_nm_grain_W_per_m_K": {"a": 1.1, "b": 0.92, "c": 1.4}, "frequency_below_which_heat_is_carried_in_100_nm_grains_cm-1": {"50%": 49, "90%": 205}, "percent_of_heat_by_the_lowest_three_branches_in_100_nm_grains": 64, "lattice_thermal_diffusivity_mm2_per_s": 0.85, "isochoric_heat_capacity_MJ_per_m3_K": 1.73, "heat_carriers": {"median_free_path_nm": null, "median_speed_km_per_s": 2.3, "median_lifetime_ps": null, "percent_of_heat_capacity_that_carries_half_the_heat": null}, "frequency_below_which_heat_is_carried_cm-1": {"50%": 39, "90%": 145}, "percent_of_heat_by_frequency_cm-1": {"0 to 50": 63, "50 to 100": 23, "100 to 150": 4, "150 to 200": 2, "200 to 250": 1, "250 to 300": 0, "300 to 350": 0, "350 to 400": 0, "400 to 450": 0, "450 to 500": 3, "over 500": 3}, "percent_of_heat_by_branch": {"1": 33, "2": 27, "3": 12, "4": 4, "5": 3, "6": 2, "7 to 48": 19}, "modes_that_carry_the_most_heat": [{"branch": 2, "at": "q = (0, 1/5, 0)", "equivalent_wavevectors": 2, "frequency_cm-1": 13, "speed_km_per_s": 2.2, "lifetime_ps": null, "percent_of_heat": null}, {"branch": 2, "at": "q = (1/5, 0, 0)", "equivalent_wavevectors": 2, "frequency_cm-1": 17, "speed_km_per_s": 2.4, "lifetime_ps": null, "percent_of_heat": null}, {"branch": 2, "at": "q = (0, 0, 1/9)", "equivalent_wavevectors": 2, "frequency_cm-1": 16, "speed_km_per_s": 2.5, "lifetime_ps": null, "percent_of_heat": null}, {"branch": 1, "at": "q = (1/5, 1/5, 0)", "equivalent_wavevectors": 4, "frequency_cm-1": 21, "speed_km_per_s": 2.4, "lifetime_ps": null, "percent_of_heat": null}, {"branch": 1, "at": "q = (0, 1/5, 1/9)", "equivalent_wavevectors": 4, "frequency_cm-1": 19, "speed_km_per_s": 2.3, "lifetime_ps": null, "percent_of_heat": null}, {"branch": 1, "at": "q = (0, 1/5, 0)", "equivalent_wavevectors": 2, "frequency_cm-1": 10, "speed_km_per_s": 1.8, "lifetime_ps": null, "percent_of_heat": null}, {"branch": 1, "at": "q = (0, 0, 1/9)", "equivalent_wavevectors": 2, "frequency_cm-1": 14, "speed_km_per_s": 2.2, "lifetime_ps": null, "percent_of_heat": null}, {"branch": 3, "at": "q = (0, 1/5, 1/9)", "equivalent_wavevectors": 4, "frequency_cm-1": 37, "speed_km_per_s": 4.3, "lifetime_ps": null, "percent_of_heat": null}], "heat_capacity_weighted_anharmonic_linewidth_percent_of_frequency": 4.7, "cubic_forces_at_classical_thermal_displacements_percent_of_harmonic": 19, "four_phonon_percent_of_heat_carrying_phonons_scattering": 14, "tunnelling_percent_of_conductivity": 17}, "ground_state": {"method": "r²SCAN", "program": "dft", "energy_above_hull_meV_per_atom": 0, "magnetic_order": "none"}, "notes_on_the_results": {"notes": ["The isotopes' scattering is by Tamura's formula, with each atom's density of modes from our own sum over 20,833 wavevectors, in place of phono3py's widths.", "The four-phonon rates are our own sum of the golden rule. Beside the quartic constants, their amplitude has the cubic ones in second order, which cancel much of the quartic term where stiff bonds swing.", "Resonances, which the three-phonon rates already count, are subtracted from the four-phonon ones, and a rate that then falls below zero is set to zero.", "In a piezoelectric crystal single modes' lifetimes are sensitive to the dynamical quadrupoles, which are left out. So the listed modes have no lifetimes or shares of the heat, and only the speed is given for the carriers.", "The conductivity would be 17% higher without four-phonon scattering, and 1% lower in the relaxation-time approximation.", "Our own correction for the longest sound waves, which phono3py's mesh samples poorly, gives 13% of the conductivity.", "The grains' walls are taken to scatter every phonon. The conductivity in grains includes 0.25 W/(m K) of tunnelling, which was calculated again with the walls' scattering added to the modes' widths. The values by axis within one grain include tunnelling.", "Tunnelling isn't calculated again for the mean values without four-phonon scattering and with one isotope of each element, but is held at 0.25 W/(m K).", "By the fitted force constants, the lowest optical mode at Γ is 50 cm⁻¹, with 53% of its kinetic energy on Na (41% on Na2 and 12% on Na1) and 47% on S (37% on S2); and the lowest mode of the waves that double the cell, at the zone-boundary point q = (1, 0, 0) ≡ (0, 1, 0), is 36 cm⁻¹, moving the atoms mostly along a, with 45% of its kinetic energy on S (35% on S2), 29% on Na (20% on Na2) and 21% on V. Under 40 cm⁻¹ the fit can be off by tens of cm⁻¹, and can hide a weak instability. A mode can be low because its atoms are heavy, so these shares needn't show which atom is held most loosely.", "At 300 K its phonons are strongly damped. Heat then also shifts their frequencies, which is left out, and can change the value by a third or more.", "A separate calculation of its harmonic spectrum, by frozen waves, found no imaginary mode at its own wavevectors."]}, "run_times": {"this_property": ["Drawing of randomly displaced supercells: 2 s on 4 vCPUs (AMD EPYC).", "r²SCAN single point, 80 runs: from 7 s (80 atoms, 2 k-points) to 23 s (80 atoms, 2×2×2 k-mesh) on 16 vCPUs (AMD EPYC), summing to 14 min.", "r²SCAN single point, 10 runs: from 8 s (48 atoms, 3 k-points) to 25 s (48 atoms, 4 k-points) on 4 vCPUs (AMD EPYC), summing to 3.3 min.", "r²SCAN DFPT permittivity and Born charges with their ground state (16 atoms, 48 k-points, further k-points of its own for the field's response): 15 s on 16 vCPUs (AMD EPYC).", "phono3py and our own script, phonon Boltzmann transport with three-phonon scattering and randomly sampled four-phonon processes, after a fit of force constants to given forces (16 atoms, 450 three-phonon q-points): 9.5 min on 16 vCPUs (AMD EPYC).", "Together these used 6.7 vCPU-hours."]}}